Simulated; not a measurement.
{"formula": "Bi2Te2O5(TeO3)2", "space_group": "P2_1/c", "property": "band gap", "method": {"name": "HSE06, without phonons or spin–orbit coupling, but for the values that name the coupling", "program": "dft", "known_error": "In our tests on 56 compounds of Tl, Pb or Bi, HSE06 without spin–orbit coupling missed the measured gap by 0.5 eV on average, and was usually too wide."}, "notes": ["HSE06's band edges were sought on its k-mesh, at points where the ground state's bands lie at or near their edges, and where its own levels pointed to a narrower gap. So a place that symmetry doesn't fix is usually taken from those bands, and is only rough.", "The change that spin–orbit coupling makes to the gap is from HSE06 made self-consistent with it.", "HSE06's band edges weren't searched for again with the coupling, so its gap with that may really be narrower.", "In our tests on 16 gaps under 4 eV, HSE06 with the coupling was 0.2 eV narrower than measured on average, and it can be 1 eV narrower in an ionic crystal.", "Coordinates of k are in the reciprocal axes of the conventional cell."], "caution": "The crystal's structure or ground state is in some doubt; see the notes after the results.", "structure": {"cell": {"a": 7.019, "b": 8.015, "c": 19.64, "beta": 105.76}, "sites": [["Bi", "4e", 0.143, 0.1183, 0.0778], ["Bi", "4e", 0.347, 0.6106, 0.915], ["Te", "4e", 0.0351, 0.1643, 0.2542], ["Te", "4e", 0.1827, 0.6431, 0.0722], ["Te", "4e", 0.3395, 0.1197, 0.926], ["Te", "4e", 0.4874, 0.0846, 0.7424], ["O", "4e", 0.0571, 0.6762, 0.9702], ["O", "4e", 0.0637, 0.6466, 0.3444], ["O", "4e", 0.0991, 0.0717, 0.958], ["O", "4e", 0.2062, 0.5226, 0.7666], ["O", "4e", 0.2077, 0.154, 0.7493], ["O", "4e", 0.2439, 0.169, 0.3925], ["O", "4e", 0.321, 0.6544, 0.5836], ["O", "4e", 0.3673, 0.519, 0.0373], ["O", "4e", 0.3856, 0.6033, 0.1885], ["O", "4e", 0.4616, 0.1724, 0.0218], ["O", "4e", 0.4765, 0.224, 0.6649]], "relaxed_in": "r²SCAN", "starting_structure": "a measured one from the Crystallography Open Database"}, "values": {"band_gap_eV": 4.06, "gap_type": "indirect", "valence_top_at": "near k = (0.5, 0.12, 0)", "conduction_bottom_at": "zone-boundary point k = (0.5, 0.5, −0.5)", "least_direct_gap_eV": 4.14, "least_direct_gap_at": "near k = (0.5, 0.12, 0)", "band_gap_with_spin_orbit_eV": 3.76, "gap_type_with_spin_orbit": "direct, or nearly so", "least_direct_gap_with_spin_orbit_eV": 3.76}, "ground_state": {"method": "r²SCAN", "program": "dft", "energy_above_hull_meV_per_atom": 0, "band_gap_eV": 3.32, "band_gap_with_spin_orbit_eV": 3.05, "magnetic_order": "none"}, "notes_on_the_results": {"notes": ["The remaining notes are on the crystal's structure and ground state.", "The ground state's band edges weren't searched for again with spin–orbit coupling, so its gap with that may be too wide."]}, "run_times": {"this_property": ["HSE06 single point with band energies, 2 runs (68 atoms, 4 k-points): 66 s (bands at 2 k-points) and 75 s (bands at 3 k-points) on 32 vCPUs (AMD EPYC).", "HSE06+SOC single point with band energies (68 atoms, 4 k-points, bands at 2 k-points): 22 min on 16 vCPUs (Intel Xeon).", "Together these used 7.0 vCPU-hours."]}}